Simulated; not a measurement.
{"formula": "Rb2SnBr6", "space_group": "Fm-3m", "property": "the gap in a hybrid whose exact exchange follows the crystal's screening at every distance", "method": {"name": "a range-separated dielectric-dependent hybrid, starting from the crystal as relaxed in r²SCAN+rVV10", "program": "dft", "run_in": "DD-RSH-CAM with spin–orbit coupling", "in_general": "DD-RSH-CAM (Chen et al., 2018, Phys. Rev. Materials 2, 073803) has full exact exchange at short range, and at long range a share 1/ε∞, by r²SCAN. Elements beyond Ni bring spin–orbit coupling, except beside some lanthanides. Zero-point motion is omitted. On 37 semiconductors without O or Cu, at measured cells, its mean error was 0.16 eV, and plain HSE06's 0.22. Many oxides' gaps are 0.5 to 1 eV too wide. The DFT code gives the permittivity, the screening and the levels. Our own scripts fit the range, and find the band edges, taking levels between the k-mesh's points from a like hybrid of shorter range."}, "notes": ["The share at long range is the inverse of the electronic permittivity, which by perturbation theory in r²SCAN is 3.36."], "structure": {"cell": {"a": 10.588}, "sites": [["Rb", "8c", 0.25, 0.25, 0.25], ["Sn", "4a", 0, 0, 0], ["Br", "24e", 0.2468, 0, 0]], "relaxed_in": "r²SCAN+rVV10", "starting_structure": "a calculated one from the Materials Project"}, "values": {"band_gap_by_DD-RSH-CAM_in_eV": 3.58, "excess_of_the_least_direct_gap_over_the_band_gap_by_DD-RSH-CAM_in_eV": 0, "electronic_permittivity_by_r²SCAN": 3.36, "inverse_range_of_the_screening_in_Å⁻¹": 1.2}, "notes_on_the_results": {"notes": ["The DFT code calculated the crystal as relaxed in r²SCAN+rVV10, with no atom moved, and made its orbitals self-consistent in the dielectric-dependent hybrid DD-RSH-CAM. Here its share of exact exchange falls from 100% at short range to 29.8% at long range, and the rest is PBE's. The share is half way down when two electrons are 0.40 Å apart.", "The inverse range, μ = 1.20 Å⁻¹, is fitted to the screening, as calculated at 1242 wavevectors in the random-phase approximation on r²SCAN's bands.", "Band gap in DD-RSH-CAM, with spin–orbit coupling: 3.58 eV, direct, at Γ. Without the coupling the band gap is 3.70 eV."]}, "run_times": {"this_calculation": ["r²SCAN DFPT permittivity and Born charges with their ground state (9 atoms, 4×4×4 k-mesh, further k-points of its own for the field's response): 22 s on 4 vCPUs (AMD EPYC).", "RPA@r²SCAN dielectric matrix at one q-point with its ground state (9 atoms, 4 k-points, 1,238 empty bands, 150 eV screening cutoff): 29 s on 16 vCPUs (Intel Xeon).", "DD-RSH-CAM single point (9 atoms, 3×3×3 k-mesh): 18 s on 16 vCPUs (Intel Xeon).", "DD-RSH-CAM's screened stand-in single point with band energies (9 atoms, 3×3×3 k-mesh, bands at 3 k-points): 21 s on 16 vCPUs (AMD EPYC).", "r²SCAN+SOC single point with band energies (9 atoms, 3×3×3 k-mesh, with a search for the band edges over many further k-points): 5 s on 16 vCPUs (AMD EPYC).", "DD-RSH-CAM+SOC single point (9 atoms, 3×3×3 k-mesh): 65 s on 16 vCPUs (AMD EPYC).", "Together these used 38 vCPU-minutes."]}}